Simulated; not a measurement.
{"formula": "Rb2TiCl2F4", "space_group": "C2/m", "property": "electric field gradients and quadrupole couplings", "method": {"name": "r²SCAN", "program": "dft", "known_error": "In our tests on 74 crystals, 83 quadrupole couplings of various elements lay typically 10% from the measured ones, and within 25% four times in five, though small ones can be far off."}, "notes": ["The gradients are for atoms at rest. Vzz is the tensor's principal value of largest size. A coupling is the size of eQVzz/h, for the isotope's tabulated quadrupole moment Q (Stone, IAEA, INDC(NDS)-0833, 2021).", "The remaining notes are on the crystal's structure and ground state.", "The gap of a halide in r²SCAN is typically 25 to 35% too narrow, by our tests."], "structure": {"cell": {"a": 12.087, "b": 6.173, "c": 5.116, "beta": 93.04}, "sites": [["Rb", "4i", 0.3612, 0, 0.346], ["Ti", "2a", 0, 0, 0], ["Cl", "4i", 0.1817, 0, 0.8263], ["F", "8j", 0.0461, 0.2165, 0.2323]], "relaxed_in": "r²SCAN", "starting_structure": "a calculated one from the Alexandria database"}, "values": {"sites": {"Rb": {"Vzz_1e21_V_per_m2": -3.24, "asymmetry": 0.64, "isotope": "87Rb", "quadrupole_coupling_size_MHz": 10.5, "highest_NQR_line_MHz": 5.58}, "Ti": {"Vzz_1e21_V_per_m2": 10.2, "asymmetry": 0.18, "isotope": "49Ti", "quadrupole_coupling_size_MHz": 60.7, "highest_NQR_line_MHz": 13.0}, "Cl": {"Vzz_1e21_V_per_m2": 9.23, "asymmetry": 0.05, "Vzz_axis": "towards a neighbouring Ti", "isotope": "35Cl", "quadrupole_coupling_size_MHz": 18.2, "highest_NQR_line_MHz": 9.12}, "F": {"Vzz_1e21_V_per_m2": 4.3, "asymmetry": 0.67}}}, "ground_state": {"method": "r²SCAN", "program": "dft", "energy_above_hull_meV_per_atom": 29, "magnetic_order": "none"}, "notes_on_the_results": {"notes": ["By Löwdin's projections, Cl's p orbital along the axis of Vzz holds 1.76 electrons, and the two across it 1.92 each on average. These counts move charge from anions to cations, so they compare only between sites with like neighbours, and to about 0.03 electron. In our tests an imbalance of under 0.2 electron followed the gradient poorly."]}, "run_times": {"this_property": ["r²SCAN single point with electric field gradients (9 atoms, 192 k-points): 13 s on 4 vCPUs (Intel Xeon).", "r²SCAN single point (9 atoms, 192 k-points): 18 s on 4 vCPUs (Intel Xeon).", "Together these used 2.1 vCPU-minutes."]}}